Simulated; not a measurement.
{"formula": "LaTaO4", "space_group": "P2_1/c", "property": "point defect", "of": {"defect": "Dy on La's site"}, "method": {"name": "r²SCAN supercell at one k-point, searched from several starting structures in PBEsol, corrected for its size, and set against HSE06's band edges, with the 4f electrons of Dy held in the core, as many as Dy³⁺ has", "program": "VASP 6.6.1, with our DFT code for the band edges and the permittivity, and pydefect 0.10.1 for the correction", "known_error": "This sort of defect wasn't checked systematically, but donors' levels deeper than 0.1 eV were 0.4 eV from measured ones on average, and anion vacancies' 0.6 eV; any level at which the 4f shell of Dy gains or loses an electron is missing, and so is any charge that needs one; formation energies were 0.5 eV off for Schottky and Frenkel pairs, nearly all in halides, and a like calculation of neutral oxygen vacancies was 0.8 eV off."}, "notes": ["Charges from +4 to −2 were calculated, in a supercell of 48 atoms whose images lie 9.5 Å apart. There, at one mean-value k-point, away from Γ, VASP relaxed 22 defect structures with PBEsol, and then, with r²SCAN, the best at each charge that the defect held. A relaxation stops, often at its first step in the second functional, once it is predicted to gain under 4 meV more in the first or 8 meV in the second, and that gain is counted. One that runs out of steps may have up to 50 meV left. The size correction (after Kumagai and Oba) uses a static permittivity of 28 to 120 by axis.", "The 4f electrons of Dy are held in the core, so any band edge, level or trapping that they would bring is left out.", "O₂ is taken as no richer than at 1000 K and 1 bar, and all else is at 0 K.", "An electron that might trap itself beside it wasn't sought. This Dy has no valence electron left to give once the defect's charge is 0, so at +2 the further holes are on the host's atoms. Only the nearest neighbours are listed, so longer bonds may be left out. In such a compound of Ta, HSE06's gap may be too wide as well as too narrow, and the levels' depths err with it. The edges' error also passes into the formation energies of charged states, and of those with a shallow or localised carrier.", "The remaining notes are on the crystal's structure and ground state.", "In a wide-gap oxide of Ti, V, Nb, Ta, Mo or W, the gap in r²SCAN is typically 0 to 15% below the measured edge of absorption, by our tests."], "caution": "Some of these results are doubtful; see the notes after them.", "structure": {"cell": {"a": 7.67, "b": 5.576, "c": 7.822, "beta": 101.4}, "sites": [["La", "4e", 0.1552, 0.2275, 0.4027], ["Ta", "4e", 0.3329, 0.7344, 0.197], ["O", "4e", 0.1183, 0.5171, 0.1686], ["O", "4e", 0.1649, -0.01, 0.1368], ["O", "4e", 0.332, 0.6662, 0.9479], ["O", "4e", 0.4474, 0.083, 0.7894]], "relaxed_in": "r²SCAN", "starting_structure": "a measured one from the Crystallography Open Database"}, "values": {"host_band_gap_eV": 5.03, "stable_charges": [0], "further_charges_may_be_stable": true, "transition_levels": [], "formation_energy_with_fermi_level_at_valence_band_top_eV": {"0": 0.48}, "formation_energy_with_fermi_level_in_mid_gap_eV": 0.48, "growth_for_these_energies": {"favours_the_defect": "most", "chemical_potentials_from_elements_at_0_K_eV": {"Dy": -3.1, "La": -2.71}, "in_equilibrium_with": ["solid DyTaO₄ from the Materials Project"]}}, "ground_state": {"method": "r²SCAN", "program": "our DFT code", "energy_above_hull_meV_per_atom": 0, "magnetic_order": "none"}, "notes_on_the_results": {"notes": ["Aligned by the mean electrostatic potential, HSE06's valence-band top lies 0.71 eV below r²SCAN's, and its conduction-band bottom 0.35 eV above r²SCAN's, whose gap is 3.97 eV with the supercell's settings. These values leave out spin–orbit coupling, which narrows the ground state's gap by 0.05 eV. Unless it is said below, a deep level stays put while those edges move, so its depth changes by that edge's shift.", "At a charge of 0, it has 8 O at 2.20 to 2.88 Å, where La had 8 O at 2.37 to 2.82 Å. At a charge of +2, it has 7 O at 2.21 to 2.50 Å, where La had 8 O at 2.37 to 2.82 Å (of which 1 O is now 3.05 Å away), and lies 0.4 Å off the site, and one O atom has moved 1.1 Å off its site, and two O have formed a bond of 1.50 Å. At a charge of +1 the defect has the localised hole. It is shared by two O, which close from 2.55 to 2.22 Å and hold 52% and 27% of its orbital.", "The following capture's numbers are only for information, and aren't settled, since the energy of one of its two charges isn't. At a charge of +1 the defect can capture an electron from the conduction-band bottom, which frees 4.19 eV. The atoms then move, by 3.4 amu^½ Å in mass-weighted distance, and give 1.34 eV to phonons, so the emission peaks at 2.85 eV. Of that relaxation, 0.34 eV is the correction for the cell's size, mostly for the ions' polarisation beyond it. The motion and its forces are only those within the cell. By the forces that set off that motion, the phonons' mean energy is 60 meV, and so the Huang–Rhys factor is 22. That makes the band 0.67 eV wide at half its height in the cold, and 0.74 eV at 300 K. The two states' parabolas cross 1.5 eV up, which is the classical barrier to capture without light. Any error in HSE06's gap passes into these energies.", "These further numbers aren't settled. A state at a charge of +3 isn't counted, since this method can't put a further, loosely held hole on the same footing as the trapped first one. If it is counted, then by r²SCAN's own states, at +3, +2 and 0, without the trapped one, (+3/+2) lies 0.13 eV above the valence-band top. A carrier in a wide orbital is counted from its band edge there, and moves with it from r²SCAN to HSE06. The energy of so spread a hole depends on the cell. At its one k-point, the perfect crystal's highest filled level lies 0.12 eV below the valence-band top.", "A hole traps itself beside it by 0.84 eV, and in the perfect crystal by 0.70 eV, so the defect hardly binds it, and the energy and levels at a charge of +1 aren't counted. Whether a charge more positive than 0 is stable isn't known, since that turns on an energy that this method can't give.", "These numbers aren't settled, and are only for information. With the Fermi level at the valence-band top, the formation energy came out at −1.06 eV at a charge of +2 and −0.35 eV at +1. A localised carrier's energy is from an orbital of the distorted cell without it, and moves with its band edge from r²SCAN to HSE06. Counted from the valence-band top, the runs put the level (+2/+1) at 0.70 eV and the level (+1/0) at 0.84 eV."]}, "run_times": {"this_property": ["Our DFT code, r²SCAN single point (24 atoms, 32 k-points): 9 s on 4 vCPUs (AMD EPYC 9R45).", "Our DFT code, HSE06 single point with band energies (24 atoms, 18 k-points, bands at 5 k-points): 2.4 min on 16 vCPUs (AMD EPYC).", "Our DFT code, r²SCAN single point with band energies (24 atoms, 54 k-points, bands at 4 k-points): 18 s on 4 vCPUs (Intel Xeon Platinum 8488C).", "Our DFT code, r²SCAN DFPT Γ-point phonons, permittivity and Born charges with their ground state (24 atoms, 32 k-points, further k-points of its own for the field's response): 7.3 min on 4 vCPUs (Intel Xeon Platinum 8488C).", "Our DFT code, r²SCAN DFPT Γ-point phonons with their ground state (24 atoms, 120 k-points): 90 s on 16 vCPUs (AMD EPYC).", "pydefect, finite-size charge corrections, 28 runs: 2 to 3 s each on 4 vCPUs (AMD EPYC), summing to 62 s.", "Its runs, timed or not, include those on the perfect crystal, and any on an element, but not those behind its hull of competing phases."]}}